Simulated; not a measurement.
{"formula": "CaYPd", "space_group": "I4mm", "property": "orbital make-up of the electronic states", "method": {"name": "r²SCAN, with Löwdin's projections of the states", "program": "our DFT code", "known_error": "In our tests on 61 crystals, our DFT code and VASP agreed within 0.05 eV on a centre and 1 point on a share nine times in ten, but another choice of orbitals often changes a share by 10 to 60% of itself, and typically moves a centre by 0.1 eV, or by 0.3 for an early metal's d and 0.7 for a metal's p."}, "notes": ["Our DFT code projects the states on free atoms' orbitals, made orthogonal by Löwdin's method, and our own script averages over energy, so counts and shares are approximate.", "A shell's centre is the mean energy of the middle 80% of its filled states, over all its element's atoms, and its marks are the means around their 10% and 90% points. Its count includes its share of the bonds, so a formally empty shell has one too.", "Energies are from the Fermi level, and states are counted down to −12 eV, or −17 for Y 4d. A shell may have gaps between its marks, so its centre is a mean and needn't be a level. Weight in a distant band can pull a mark far out, and the centre too.", "Densities of states are of both spins, and are converged to about 5%, except beside narrow peaks and in dips. Those at the Fermi level are averaged over about 0.1 eV, so beside a steep edge they take in its tail.", "The rest of the states lies in shells that aren't named, such as most elements' outer s, or in no orbital, as between the atoms. Most metals' empty p shells aren't projected on, so their neighbours' counts and shares take in part of that weight.", "The empty d shell of Ca is projected on for the shares, and not for the counts.", "The d shells of Ca and Y are wide enough to take in part of the neighbours' states, so their weight in the filled states and at the Fermi level can be too high."], "values": {"filled_shells": {"Y 4d": {"electrons_per_atom": 2.1, "centre_eV": -1.74, "lower_mark_eV": -3.8, "upper_mark_eV": -0.2}, "Pd 4d": {"electrons_per_atom": 9.4, "centre_eV": -3.35, "lower_mark_eV": -3.9, "upper_mark_eV": -2.7}}, "states_at_the_fermi_level_per_eV_per_atom": 0.73, "mean_states_per_eV_per_atom_in_ranges_from_the_fermi_level": {"−1.5 to 0 eV": 0.58, "−0.3 to 0 eV": 0.63, "0 to 0.3 eV": 0.98, "0 to 1.5 eV": 1.01}, "shares_at_the_fermi_level_percent": {"Y 4d": 44, "Ca 3d": 27, "Pd 4d": 7, "the rest": 22}, "states_at_the_fermi_level_per_eV_per_atom_of_its_element": {"Ca 3d": 0.59, "Y 4d": 0.96, "Pd 4d": 0.16}}, "structure": {"cell": {"a": 3.544, "c": 13.059}, "sites": [["Ca", "2a", 0, 0, 0], ["Y", "2a", 0, 0, 0.2604], ["Pd", "2a", 0, 0, 0.6461]], "relaxed_in": "r²SCAN", "starting_structure": "a calculated one from the Alexandria database"}, "ground_state": {"method": "r²SCAN", "program": "our DFT code", "energy_above_hull_meV_per_atom": 100, "magnetic_order": "none"}, "notes_on_the_results": {"notes": ["Within 1.5 eV of the Fermi level the density of states, per eV and atom and averaged over about 0.1 eV, is highest (1.55) at +1.05 eV. Within 1.5 eV of the Fermi level it is lowest (0.37) at −1.25 eV."]}, "run_times": {"this_property": ["Our DFT code, r²SCAN single point with density of states, 2 runs (3 atoms, 10×10×10 k-mesh, 19×19×19 k-mesh for the density of states): 71 to 74 s each on 4 vCPUs (Intel Xeon).", "Of these, the runs added for the analysis of the shells (methods run: r²SCAN) used 4.9 vCPU-minutes.", "Of these, the runs added for the analysis of the Fermi level (methods run: r²SCAN) used 4.7 vCPU-minutes.", "A calculation may also rest on runs that weren't added for it."]}}